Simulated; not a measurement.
{"formula": "MgAu2F12", "space_group": "P-4m2", "property": "orbital make-up of the electronic states", "method": {"name": "r²SCAN+rVV10, with Löwdin's projections of the states", "program": "our DFT code", "known_error": "In our tests on 61 crystals, our DFT code and VASP agreed within 0.05 eV on a centre and 1 point on a share nine times in ten, but another choice of orbitals often changes a share by 10 to 60% of itself, and typically moves a centre by 0.1 eV, or by 0.3 for an early metal's d and 0.7 for a metal's p."}, "notes": ["Our DFT code projects the states on free atoms' orbitals, made orthogonal by Löwdin's method, and our own script averages over energy, so counts and shares are approximate.", "A shell's centre is the mean energy of the middle 80% of its filled states, over all its element's atoms, and its marks are the means around their 10% and 90% points. Its count includes its share of the bonds, so a formally empty shell has one too.", "What a shell has below the lowest energy that is counted, as in the 2s bands of N, O and F, is left out, so its count can be short.", "Energies are from the valence-band top, and states are counted down to −12 eV. A shell may have gaps between its marks, so its centre is a mean and needn't be a level. Weight in a distant band can pull a mark far out, and the centre too.", "The shares of the highest filled and the lowest empty state are means over any states that are degenerate with them. Those within 0.3 eV can differ, since a flatter band nearby can outweigh that state.", "The rest of the states lies in shells that aren't named, such as most elements' outer s, or in no orbital, as between the atoms. Most metals' empty p shells aren't projected on, so their neighbours' counts and shares take in part of that weight.", "These states are calculated without spin–orbit coupling, which would split Au 5d.", "The remaining notes are on the crystal's structure and ground state.", "In our tests on compounds of Rh, Ir, Pd, Pt or Au with oxygen or a halogen, the gap in r²SCAN+rVV10 was typically 30 to 50% narrower than HSE06's, which may itself be too wide."], "caution": "The crystal's structure or ground state is in some doubt; see the notes after the results.", "values": {"filled_shells": {"Au 5d": {"electrons_per_atom": 7.9, "centre_eV": -5.29, "lower_mark_eV": -7.0, "upper_mark_eV": -0.8}, "F 2p": {"electrons_per_atom": 5.5, "centre_eV": -2.51, "lower_mark_eV": -5.8, "upper_mark_eV": -0.7}}, "shares_within_0.3_eV_of_the_valence_band_top_percent": {"F 2p": 79, "Au 5d": 20, "the rest": 1}, "shares_within_0.3_eV_of_the_conduction_band_bottom_percent": {"F 2p": 55, "Au 5d": 41, "the rest": 3}, "shares_of_the_highest_filled_state_percent": {"F 2p": 79, "Au 5d": 21, "the rest": 1}, "shares_of_the_lowest_empty_state_percent": {"F 2p": 51, "Au 5d": 44, "the rest": 4}}, "structure": {"cell": {"a": 5.925, "c": 6.419}, "sites": [["Mg", "1a", 0, 0, 0], ["Au", "2g", 0, 0.5, 0.2173], ["F", "2g", 0, 0.5, 0.5123], ["F", "2g", 0, 0.5, 0.9209], ["F", "8l", 0.2012, 0.2461, 0.205]], "relaxed_in": "r²SCAN+rVV10", "starting_structure": "a calculated one from the Materials Project"}, "ground_state": {"method": "r²SCAN+rVV10", "program": "our DFT code", "energy_above_hull_meV_per_atom": 141, "magnetic_order": "none"}, "notes_on_the_results": {"notes": ["The remaining notes are on the crystal's structure and ground state.", "The crystal lies 141 meV per atom above another structure of this formula, one built by analogy with a form of CdAu₂F₁₂, in space group C2/c."]}, "run_times": {"this_property": ["Our DFT code, r²SCAN+rVV10 single point with density of states (15 atoms, 100 k-points, 900-point k-mesh for the density of states): 22 s on 16 vCPUs (AMD EPYC)."]}}